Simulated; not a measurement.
{"formula": "GaSe", "space_group": "R3m", "property": "point defect", "of": {"defect": "Br on Se's site", "site": ["Se", "3a", 0, 0, 0.2853]}, "method": {"name": "HSE06 supercell at one k-point, with the atoms relaxed from where r²SCAN+rVV10 left them after a search in PBEsol, and corrected for its size, with r²SCAN+rVV10's changes of energy in a larger supercell of 128 atoms", "program": "VASP 6.6.1, with our DFT code for the band gap and the permittivities, and pydefect 0.10.1 for the correction", "known_error": "Twenty donors' levels were 0.13 eV from measured ones on average, but the eight deeper than 0.1 eV were 0.3 off and the worst 1.2; those tests had no larger supercell and no relaxation in the hybrid."}, "notes": ["Only the nearest neighbours are listed, so longer bonds may be left out. An element's sites are numbered in the order in which the structure lists them.", "The remaining notes are on the crystal's structure and ground state.", "The gap in r²SCAN+rVV10 is typically 20 to 30% too narrow, by our tests."], "caution": "Some of these results are doubtful; see the notes after them.", "structure": {"cell": {"a": 3.755, "c": 24.09}, "sites": [["Ga", "3a", 0, 0, 0], ["Ga", "3a", 0, 0, 0.1009], ["Se", "3a", 0, 0, 0.2853], ["Se", "3a", 0, 0, 0.4823]], "relaxed_in": "r²SCAN+rVV10", "starting_structure": "a calculated one from the Materials Project"}, "values": {"host_band_gap_eV": 1.83, "stable_charges": [1, 0, -1], "transition_levels": [{"charges": "+1/0", "above_valence_band_eV": 1.33, "below_conduction_band_eV": 0.5}, {"charges": "0/-1", "above_valence_band_eV": 1.37, "below_conduction_band_eV": 0.46}], "capture_of_a_carrier": {"charge_before": 0, "captures": "hole", "zero_phonon_line_eV": 1.33, "relaxation_energy_eV": 0.71, "mean_phonon_energy_meV": 16, "huang_rhys_factor": 43.6, "classical_barrier_to_nonradiative_capture_eV": 0.13, "emission_peak_if_radiative_eV": 0.62, "emission_width_at_300_K_eV": 0.46}}, "ground_state": {"method": "r²SCAN+rVV10", "program": "our DFT code", "energy_above_hull_meV_per_atom": 0, "magnetic_order": "none"}, "notes_on_the_results": {"notes": ["Charges from +1 to −1 were calculated, in a supercell of 48 atoms whose images lie 11.2 Å apart. There, at one mean-value k-point, away from Γ, VASP relaxed 18 defect structures with PBEsol, and then, with r²SCAN+rVV10, the best at each charge that the defect held. A relaxation stops, often at its first step in the second functional, once it is predicted to gain under 4 meV more in the first or 8 meV in the second, and that gain is counted. One that runs out of steps may have up to 50 meV left. The size correction (after Kumagai and Oba) uses a static permittivity of 6.1 to 10.4 by axis. Each of two sites of Se had its own search through the charges. The numbers here are for the site Se1, on which the defect costs least in r²SCAN+rVV10, to within 0.05 eV, at a charge of −1.", "VASP then relaxed the perfect cell and three of the defect's structures in HSE06, on the same lattice but without dispersion forces. The perfect cell's atoms moved by up to 0.02 Å, which gained 0.01 eV, and the defect's structures were given the same moves beforehand. The valence-band top is the perfect cell's highest level, moved by r²SCAN's step from its k-point to the true top. The gap of 1.83 eV is HSE06's by our DFT code on r²SCAN's structure, less the 0.01 eV by which relaxing narrowed it at the cell's k-point.", "With r²SCAN+rVV10, VASP also relaxed the states that are stable or nearly so in a larger supercell, of 128 atoms whose images lie 15.0 Å apart, and corrected them likewise. That changed their energies by +0.03 eV at +1, −0.01 eV at 0 and +0.06 eV at −1. HSE06 wasn't run in that cell, and its energies at those charges are given the same changes.", "As the Fermi level rises through the gap, the defect's charge goes from +1 to 0, then −1. (+1/0) lies 1.33 eV above the valence-band top and 0.50 eV below the conduction-band bottom. (0/−1) lies 1.37 eV above the valence-band top and 0.46 eV below the conduction-band bottom.", "Counting from the valence-band top, the study from r²SCAN+rVV10's energies, in HSE06's gap of 1.84 eV on r²SCAN's structure, has (+1/0) at 1.21 eV; (0/−1) at 1.27 eV.", "At a charge of +1, it has 3 Ga at 2.63 Å, where Se had 3 Ga at 2.45 Å. At a charge of 0, with one unpaired electron and 34% of the atoms' spin on one Ga, it has 2 Ga at 2.52 Å, where Se had 3 Ga at 2.45 Å, and one Ga atom has moved 0.9 Å away from the defect's site. At a charge of −1, it has 2 Ga at 2.50 Å, where Se had 3 Ga at 2.45 Å, and one Ga atom has moved 1.4 Å away from the defect's site.", "The defect's own relaxation in HSE06 gained 0.01 eV at +1, 0.02 eV at 0 and 0.01 eV at −1.", "At a charge of 0 the defect can capture a hole from the valence-band top, which frees 1.33 eV. The atoms then move, by 6.4 amu^½ Å in mass-weighted distance, and give 0.71 eV to phonons, so the emission peaks at 0.62 eV. Of that relaxation, 0.03 eV is the correction for the cell's size, mostly for the ions' polarisation beyond it. The motion and its forces are only those within the cell. By the forces that set off that motion, the phonons' mean energy is 16 meV, and so the Huang–Rhys factor is 44. That makes the band 0.25 eV wide at half its height in the cold, and 0.46 eV at 300 K. The two states' parabolas cross 0.13 eV up, which is the classical barrier to capture without light. Any error in HSE06's gap passes into these energies. Stiff modes rule the phonons' mean energy, so the Huang–Rhys factor is a lower bound. In our one test, HSE06 put the emission of C in GaN 0.6 eV too low.", "The levels on the other site are only for information, and are from r²SCAN+rVV10's energies in the first supercell, counted from HSE06's valence-band top. On Se2 it costs as much in mid-gap, and has (+1/−1) at 1.26 eV.", "The charge 0 is stable by only 0.02 eV, which is within this method's error, so it may not be stable at all."]}, "run_times": {"this_property": ["Our DFT code, r²SCAN single point, 2 runs (4 atoms): 5 s (100 k-points) and 12 s (400 k-points) on 4 vCPUs.", "Our DFT code, r²SCAN single point with band energies, 4 runs (4 atoms): from 7 s (100 k-points, bands at 25 k-points) to 11 s (100 k-points, bands at 80 k-points) on 4 vCPUs, summing to 36 s.", "Our DFT code, HSE06 single point with band energies (4 atoms, 196 k-points, bands at 2 k-points): 23 s on 16 vCPUs (AMD EPYC).", "Our DFT code, r²SCAN DFPT Γ-point phonons, permittivity and Born charges with their ground state (4 atoms, 256 k-points, 864-point k-mesh for the density and further k-points of its own for the field's response): 31 s on 16 vCPUs (AMD EPYC).", "pydefect, finite-size charge corrections, 22 runs: 2 to 4 s each on 4 vCPUs, summing to 55 s.", "Its runs, timed or not, include those on the perfect crystal, and the semilocal search for the defect's structures."]}}